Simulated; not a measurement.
{"property": "capture of carriers at a defect's level", "host": "α-Al₂O₃", "formula": "Al2O3", "space_group": "R-3c", "defect": "F on a site of O next to Zr on a site of Al", "symbol": "F_O–Zr_Al", "level": "(-2/-3)", "method": "Every value is calculated by DFT, and not measured, in our plane-wave PAW DFT code. Each is under its method's name: the screened hybrid HSE06; DD-r²SCAN, which is r²SCAN with a share of 1/ε∞ = 0.322 of unscreened exact exchange; the middle-range hybrid HISS; or plain r²SCAN, whose gap is too narrow. The cell has 190 sites, on r²SCAN's lattice, with one mean-value k-point and smooth cutoffs centred on 510 eV (HSE06 and HISS) and 570 eV (DD-r²SCAN and r²SCAN). Each charge's start came from a search of many sites, shapes and spins in r²SCAN and HSE06, on an earlier build. HSE06 relaxed those starts. To find two states that a downhill path joins, one charge's structure is then given the other charge and relaxed. Each method relaxed both states at those spins, and followed each along the line through the minima, with closed shells kept unpolarised. Lower electronic states were searched for at both minima's structures, and not at the other points. The points take a looser SCF tolerance than the default, which moved a test's energy by under 0.2 meV. Where the carrier leaves its orbital on the defect, the difference of the two curves is extended as a straight line. Levels have Kumagai and Oba's correction (Phys. Rev. B 89, 195205), and count from that method's own band edges. The ions beyond the cell are added, as a second vibration that a point charge displaces, to the relaxation energies, Huang–Rhys factors, light, barriers and cross-sections. Cross-sections follow Alkauskas, Yan and Van de Walle (Phys. Rev. B 90, 075202), on each method's anharmonic curves. All take HSE06's electron–phonon coupling with the bands within 26 meV of the edge, uncorrected for the cell's charge, and a point charge's Sommerfeld factor at HSE06's harmonic mean mass. That analysis is by our own code. There is no spin–orbit coupling, dispersion term, vibrational entropy or narrowing of the gap by vibrations.", "lab_check": {"result": "This kind missed most of the marks that were set before it was compared with measurements. Only its levels passed. The figures are HSE06's, mostly for Si, Ge and GaN, and no gate oxide or silicon nitride was checked.", "levels": "Passed in HSE06 and DD-r²SCAN, and missed in the other two. 55 of 57 were found, and missed by 0.13 eV on average (10% of the gap), and by up to 0.67. DD-r²SCAN's missed by 0.13, HISS's by 0.18 and r²SCAN's by 0.28. Differences within a host missed by 0.14 eV, which is 90% of their mean size, though those over 0.2 eV had the right sign in 93% of pairs. The only three in oxides (Ga₂O₃ and ZnO) were all about 0.4 eV too shallow (34 to 71% of their depth). HSE06's gaps of GaN and AlN are 8% too narrow, and the other hybrids' 5 to 16% too wide. Oxides' gaps may be further off.", "relaxation_energies": "Missed. 20 were too large by 0.17 eV on average (53% of the measured mean), as an offset and not a factor, and the other hybrids' were larger still. In GaN about 0.07 eV of that comes from how the measured ones are defined. Changes within a host were good to 28%, and those over 0.1 eV had the right sign in 96% of pairs. Ten phonon energies were 37% too low, largely as they leave out the ions beyond the cell.", "light": "Missed. All 16 energies were too low, by 0.45 eV on average (17%; DD-r²SCAN's missed by 12% and HISS's by 11%) and by up to 1.3 in ZnO, though changes over 0.2 eV within a host all had the right sign. Ten widths in GaN were within 11% on average, but their order was unreliable.", "cross_sections": "Missed badly. 30 of 44 got a value. The 16 that release under three times their relaxation energy were off by a median factor of 10, and by up to 10⁵. The other 14 were off by a median factor of about 6,000, and by up to 10¹⁰ or more, nearly all too low, as were all 7 at attractive centres.", "barriers": "Missed. The cross-sections' own had a value for only 11, which missed by 0.02 eV on average, or as much as their size. Of the 16 classical barriers on the curves, 8 were under 0.1 eV, and the rest were 0.12 to 2.3 eV. So a high barrier or a small cross-section here doesn't show that the real capture is slow."}, "known_error": "A random sample, of 69 levels of 25 defects, was repeated in HSE06 in a cell about twice as large, at one k-point. In gaps over 2 eV the levels moved by 0.3% of the gap on average, the relaxation energies by 1.5% of their mean and the barriers by 5% of theirs. In narrower gaps those were 1.3%, 7% and 27%, the last mostly in a few cases. Cross-sections typically moved under twofold, but at worst by over 10⁵ (in Ge). By the later, fuller set of those repeats, about one in nine distances between the minima, and one in seven Huang–Rhys factors, moved by 10% or more. Searching 26 crossings in all coordinates changed their barriers by about 20% of their mean, and lowered 5 by over 0.1 eV. In a small cell, VASP's HSE06 repeated 172 sums of the two relaxation energies to 0.3% of their mean in the wider gaps, and to 0.5% in the narrower. In one more it ended in another electronic state, and was 55% higher. A barrier that rests on an extended curve is rough. Searching 61 defects again, with three times the random moves, found a lower state at 7 of their 183 stable charges (4%).", "definitions": "Q is the mass-weighted distance along the straight line from the higher charge's minimum (x = 0) to the lower's (x = 1). A charge's relaxation energy is its energy at the other's structure above its own minimum. Its phonon energy is from the cell's curvature along Q about that minimum, and its Huang–Rhys factor counts the phonons in its relaxation. A barrier on the curves is the least classical energy at which the two states meet, with the carrier at its band's edge. Tunnelling or a crossing off the line can make a real activation energy far lower, and a repulsive centre's field adds to it. Marcus's is (released − λ)²/4λ, for the mean relaxation energy λ, where the two are within twofold. A capture is inverted if it releases more than the final charge's relaxation energy. Light's energies are vertical ones, between the level and that band's edge. They're given where they lie in the gap and both charges keep the carrier on the defect, and don't show that it glows. A width is at half height, for a Gaussian. It takes one vibration along the line for all those in the cell, and so is narrower than they would give wherever soft and stiff ones both take part. A cross-section is for direct capture by many phonons alone, into one final structure, and is the coefficient over √(3kT/m), with the density-of-states mass. It leaves out capture through excited or hydrogen-like states, other vibrations, Auger capture and light, so a real one can be far larger. The carrier is taken to be in its band, though many oxides trap holes by themselves. A host's atom between the sites, with an empty site beside it, has sometimes just swung aside by about 1 Å, with its bonds whole. A small v is a vacancy.", "notes_with_values_in_HSE06_unless_they_name_another_method": ["Some of these results are doubtful; see the notes after them."], "band_gap_eV": {"HSE06": 8.11, "DD-r²SCAN": 10.15, "HISS": 9.45, "r²SCAN": 7.15}, "level_above_valence_band_eV": {"HSE06": 7.31, "DD-r²SCAN": 8.4, "HISS": 8.07, "r²SCAN": 6.49}, "distance_between_the_minima_u½Å": {"HSE06": 1.47, "DD-r²SCAN": 1.49, "HISS": 1.49, "r²SCAN": 1.48}, "longest_move_of_an_atom_Å": {"HSE06": 0.15, "DD-r²SCAN": 0.15, "HISS": 0.15, "r²SCAN": 0.16}, "part_of_each_relaxation_energy_from_ions_beyond_the_cell_eV": 0.39, "states": [{"charge": -2, "net_spin_μB": 0, "structure_in_HSE06": "One F lies between the sites, with 2 Al at 1.86 to 1.89 Å, 6 O at 2.13 to 2.39 Å and 1 Zr at 2.30 Å. One Zr lies 0.38 Å from a 6-fold site of Al, with 5 O at 2.07 to 2.35 Å, 1 F at 2.30 Å and 1 Al at 2.59 Å. A 4-fold site of O is empty, 2.93 Å from the F and 1.50 Å from the Zr. Those two atoms are 2.30 Å apart.", "relaxation_energy_eV": {"HSE06": 1.16, "DD-r²SCAN": 1.21, "HISS": 1.21, "r²SCAN": 1.16}, "phonon_energy_meV": {"HSE06": 54, "DD-r²SCAN": 55, "HISS": 55, "r²SCAN": 54}, "Huang_Rhys_factor": {"HSE06": 18.0, "DD-r²SCAN": 19.0, "HISS": 18.0, "r²SCAN": 18.0}}, {"charge": -3, "net_spin_μB": 1, "structure_in_HSE06": "One F lies between the sites, with 2 Al at 1.86 to 1.87 Å, 6 O at 2.15 to 2.40 Å and 1 Zr at 2.30 Å. One Zr lies 0.42 Å from a 6-fold site of Al, with 5 O at 2.14 to 2.39 Å, 1 F at 2.30 Å and 2 Al at 2.54 to 2.74 Å. A 4-fold site of O is empty, 2.92 Å from the F and 1.47 Å from the Zr. Those two atoms are 2.30 Å apart.", "relaxation_energy_eV": {"HSE06": 1.15, "DD-r²SCAN": 1.22, "HISS": 1.21, "r²SCAN": 1.16}, "phonon_energy_meV": {"HSE06": 55, "DD-r²SCAN": 56, "HISS": 57, "r²SCAN": 55}, "Huang_Rhys_factor": {"HSE06": 17.0, "DD-r²SCAN": 18.0, "HISS": 18.0, "r²SCAN": 17.0}}], "electron_capture": {"reaction": "F_O–Zr_Al(-2) + e⁻ → F_O–Zr_Al(-3)", "centre": "repulsive", "energy_released_eV": {"HSE06": 0.8, "DD-r²SCAN": 1.74, "HISS": 1.37, "r²SCAN": 0.66}, "barrier_on_the_curves_eV": {"HSE06": 0.03, "DD-r²SCAN": 0.06, "HISS": 0.01, "r²SCAN": 0.05}, "Marcus's_barrier_eV": {"HSE06": 0.03, "DD-r²SCAN": 0.06, "HISS": 0.01, "r²SCAN": 0.05}, "emitted_light_eV": {"DD-r²SCAN": 0.53, "HISS": 0.16}, "absorbed_light_that_frees_the_carrier_eV": {"HSE06": 1.96, "DD-r²SCAN": 2.96, "HISS": 2.59, "r²SCAN": 1.82}, "direct_multiphonon_cross_section_at_300_K_cm²": {"HSE06": 1.2e-19, "DD-r²SCAN": 9.6e-20, "HISS": 2.6e-19, "r²SCAN": 5.5e-20}, "its_range_among_the_hybrids_in_decades": 0.4, "in_HSE06": {"coupling_eV_per_u½Å": 0.023, "coupling_taken_at": "F_O–Zr_Al(-3)", "Sommerfeld_factor_at_300_K": 0.00023, "coefficient_at_300_K_cm³_per_s": 2.3e-12, "cross_section_cm²": {"150 K": 9.6e-21, "450 K": 3.7e-19}, "its_activation_energy_near_300_K_eV": 0.08}}, "hole_capture": {"reaction": "F_O–Zr_Al(-3) + h⁺ → F_O–Zr_Al(-2)", "centre": "attractive", "energy_released_eV": {"HSE06": 7.31, "DD-r²SCAN": 8.4, "HISS": 8.07, "r²SCAN": 6.49}, "barrier_on_the_curves_eV": {"HSE06": "over 2.5", "DD-r²SCAN": "over 2.5", "HISS": "over 2.5", "r²SCAN": "over 2.5"}, "Marcus's_barrier_eV": {"HSE06": "over 2.5", "DD-r²SCAN": "over 2.5", "HISS": "over 2.5", "r²SCAN": "over 2.5"}, "emitted_light_eV": {"HSE06": 6.16, "DD-r²SCAN": 7.19, "HISS": 6.86, "r²SCAN": 5.33}, "its_width_at_0_K_eV": {"HSE06": 0.68, "DD-r²SCAN": 0.7, "HISS": 0.7, "r²SCAN": 0.68}, "absorbed_light_that_frees_the_carrier_eV": {"DD-r²SCAN": 9.62, "HISS": 9.28}, "doubts_on_the_cross_section": "In HSE06 the capture releases over three times its relaxation energy, where one vibration gives far too little, and other routes usually take over. An attractive centre often captures much faster through its hydrogen-like states.", "direct_multiphonon_cross_section_at_300_K_cm²": {"HSE06": "under 1e-24", "DD-r²SCAN": "under 1e-24", "HISS": "under 1e-24", "r²SCAN": "under 1e-24"}, "in_HSE06": {"coupling_eV_per_u½Å": 0.012, "coupling_taken_at": "F_O–Zr_Al(-2)", "Sommerfeld_factor_at_300_K": 46.0}}, "agreement_between_methods": {"the_level_lies": {"in the gap's upper half": "HSE06, DD-r²SCAN, HISS and r²SCAN"}, "the_lower_barrier_on_the_curves_is": {"the electron's": "HSE06, DD-r²SCAN, HISS and r²SCAN"}, "the_electron's_capture_is": {"not inverted": "HSE06 and r²SCAN", "inverted": "DD-r²SCAN and HISS"}, "the_hole's_capture_is": {"inverted": "HSE06, DD-r²SCAN, HISS and r²SCAN"}, "range_of_λ_among_the_hybrids_as_percent_of_its_mean": 5}, "atoms_in_HSE06": {"orbital_that_takes_the_carrier": "By Löwdin's projections at x = 0.5 and one k-point, which can make like atoms differ, it has 63% on Zr1 (mostly d) and 8% on Al4 (mostly p), and 1% on the half of the atoms that is furthest from the defect.", "bonds_and_near_distances_that_change_most_Å_from_-2_to_-3": ["Al6–O8 2.037 → 1.906", "Al1–O11 2.117 → 2.225", "Al4–O12 1.928 → 2.014", "Al1–O9 2.054 → 2.135", "O1–Zr1 2.071 → 2.144", "O10–Al2 2.026 → 2.090"], "columns": "atom | place at x = 0, in Å from the defect's middle | move to x = 1, in Å | moments at x = 0 and 1, in μB | Bader charges likewise", "nearest_atoms": ["F1 | 0.53 1.52 0.47 | -0.04 0.01 0.02 | 0.00 0.00 | -0.92 -0.92", "Zr1 | 0.40 -0.74 0.11 | -0.04 0.01 0.01 | 0.00 0.52 | 1.12 1.17", "Al1 | -1.56 -2.19 -1.34 | 0.01 0.05 0.08 | 0.00 0.05 | 1.67 1.56", "Al2 | 0.68 1.90 -1.35 | 0.00 -0.03 0.00 | 0.00 0.03 | 2.60 2.59", "Al3 | 0.69 1.82 2.33 | -0.01 -0.01 -0.01 | 0.00 0.00 | 2.60 2.60", "Al4 | -1.70 0.49 -1.79 | 0.09 -0.02 0.05 | 0.00 0.09 | 2.50 2.22", "O1 | 1.85 0.43 -0.79 | 0.01 0.06 -0.01 | 0.00 0.03 | -1.62 -1.66", "Al5 | -1.76 0.49 0.83 | -0.01 -0.06 0.03 | 0.00 0.05 | 2.35 2.02", "O2 | -0.28 0.25 2.00 | 0.00 0.00 0.04 | 0.00 0.01 | -1.66 -1.67", "O3 | -0.04 -2.24 1.64 | 0.00 -0.04 0.06 | 0.00 0.03 | -1.66 -1.68", "O4 | -1.14 2.03 -0.88 | 0.02 0.07 -0.07 | 0.00 0.01 | -1.72 -1.72", "O5 | 1.48 -2.52 -0.65 | 0.00 0.00 0.01 | 0.00 0.00 | -1.67 -1.68", "O6 | -0.24 3.33 1.65 | 0.00 0.01 0.01 | 0.00 0.00 | -1.72 -1.72", "O7 | 2.46 1.96 1.62 | -0.01 0.00 -0.01 | 0.00 0.00 | -1.72 -1.72", "O8 | 0.00 0.56 -2.67 | 0.02 0.08 -0.13 | 0.00 0.05 | -1.73 -1.76", "O9 | -0.17 -2.32 -2.83 | 0.02 0.00 -0.02 | 0.00 0.01 | -1.75 -1.75", "O10 | 0.04 3.15 -2.80 | 0.02 0.03 -0.04 | 0.00 0.00 | -1.73 -1.73", "O11 | -2.38 -3.54 -2.75 | -0.01 -0.01 -0.01 | 0.00 0.00 | -1.72 -1.72", "O12 | -2.65 1.83 -2.80 | 0.00 -0.01 0.00 | 0.00 0.00 | -1.73 -1.72", "Al6 | 0.74 1.87 -4.04 | 0.01 0.01 -0.01 | 0.00 0.01 | 2.59 2.59"]}, "curves_in_HSE06": {"columns": "x | Q in u½Å | the cell's energy in eV above its own minimum, of F_O–Zr_Al(-2) | of F_O–Zr_Al(-3). Brackets mark a point that the curve leaves out, as one charge's electrons are changing their state there or before it, and a dash one that wasn't obtained.", "points": ["-1.86 | -2.74 | 2.600 | –", "-1.37 | -2.01 | 1.400 | –", "-0.89 | -1.31 | 0.599 | (2.505)", "-0.43 | -0.63 | 0.139 | 1.526", "0.00 | 0.00 | 0.000 | 0.760", "0.25 | 0.37 | 0.047 | 0.431", "0.50 | 0.73 | 0.189 | 0.193", "0.75 | 1.10 | 0.428 | 0.049", "1.00 | 1.47 | 0.763 | 0.000", "1.43 | 2.09 | 1.560 | 0.144", "1.87 | 2.74 | 2.694 | 0.606", "2.31 | 3.39 | 4.157 | 1.407", "2.77 | 4.06 | 6.021 | 2.608"]}, "host_crystal": {"primitive_cell_Å": ["-4.7596 0.0000 0.0000", "2.3798 -4.1219 0.0000", "-2.3798 1.3740 4.3321"], "supercell_matrix": [[-2, -3, -1], [0, 2, -1], [3, 0, -1]], "nearest_image_Å": 12.7, "means_over_directions_in_r²SCAN": {"optical_permittivity": 3.1, "static_permittivity": 10.1, "mean_longitudinal_optical_phonon_meV": 108}, "masses_of_one_band_and_valley_in_HSE06": {"electron": {"density_of_states": 0.38, "harmonic_mean": 0.38}, "hole": {"density_of_states": 2.1, "harmonic_mean": 0.9}}}, "notes_on_the_results": {"notes_with_values_in_HSE06_unless_they_name_another_method": ["This F_O–Zr_Al(-2) lies 0.38 eV above the lowest that was found at that charge, and so is metastable. The level between the two charges' lowest states is at 7.70 eV from the valence band's edge.", "In F_O–Zr_Al(-2), F has left its site.", "At its own structure F_O–Zr_Al(-2) has a lower electronic state than the one whose values are given: by 0.03 eV in DD-r²SCAN (net spin 0 μB) and 0.02 eV in r²SCAN (net spin 0 μB).", "At the other charge's structure F_O–Zr_Al(-2) has a lower electronic state than the one whose values are given: by 0.05 eV in HSE06 (net spin 0 μB), 0.15 eV in DD-r²SCAN (net spin 0 μB), 0.07 eV in HISS (net spin 0 μB) and 0.13 eV in r²SCAN (net spin 0 μB).", "In F_O–Zr_Al(-3), F has left its site."]}, "run_times": ["HSE06 relaxation and search for lower electronic states in our DFT code, 4 runs (190 atoms): 23 to 60 s each on one H100.", "HSE06 in our DFT code: both charges' relaxations, the points of both curves, and the searches for lower electronic states (190 atoms): 185 s on one H100.", "HSE06 relaxation of the perfect supercell, and band edges in the primitive cell, in our DFT code (190 atoms): 22 s on one H200.", "HSE06 electron–phonon couplings with the band edges in our DFT code (190 atoms): 111 s on one H100.", "DD-r²SCAN in our DFT code: both charges' relaxations, the points of both curves, and the searches for lower electronic states (190 atoms): 454 s on one H100.", "DD-r²SCAN relaxation of the perfect supercell, and band edges in the primitive cell, in our DFT code (190 atoms): 15 s on one H100.", "HISS in our DFT code: both charges' relaxations, the points of both curves, and the searches for lower electronic states (190 atoms): 309 s on one H100.", "HISS relaxation of the perfect supercell, and band edges in the primitive cell, in our DFT code (190 atoms): 28 s on one H200.", "r²SCAN in our DFT code: both charges' relaxations, the points of both curves, and the searches for lower electronic states (190 atoms): 1,416 s on 32 vCPUs (AMD EPYC 9755).", "r²SCAN relaxation of the perfect supercell, and band edges in the primitive cell, in our DFT code (190 atoms): 20 s on 32 vCPUs (Intel Xeon)."]}